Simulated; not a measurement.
{"formula": "Hf2CrPt9", "space_group": "P4/mmm", "property": "orbital make-up of the electronic states", "method": {"name": "r²SCAN, with Löwdin's projections of the states", "program": "our DFT code", "known_error": "In our tests on 61 crystals, our DFT code and VASP agreed within 0.05 eV on a centre and 1 point on a share nine times in ten, but another choice of orbitals often changes a share by 10 to 60% of itself, and typically moves a centre by 0.1 eV, or by 0.3 for an early metal's d and 0.7 for a metal's p."}, "notes": ["Our DFT code projects the states on free atoms' orbitals, made orthogonal by Löwdin's method, and our own script averages over energy, so counts and shares are approximate.", "A shell's centre is the mean energy of the middle 80% of its filled states, over all its element's atoms, and its marks are the means around their 10% and 90% points. Its count includes its share of the bonds, so a formally empty shell has one too.", "Energies are from the Fermi level, and states are counted down to −12 eV, or −17 for Hf 5d and Cr 3d. A shell may have gaps between its marks, so its centre is a mean and needn't be a level. Weight in a distant band can pull a mark far out, and the centre too.", "Densities of states are of both spins, and are converged to about 5%, except beside narrow peaks and in dips. Those at the Fermi level are averaged over about 0.1 eV, so beside a steep edge they take in its tail.", "The rest of the states lies in shells that aren't named, such as most elements' outer s, or in no orbital, as between the atoms. Most metals' empty p shells aren't projected on, so their neighbours' counts and shares take in part of that weight.", "These states are calculated without spin–orbit coupling, which would split Hf 5d and Pt 5d.", "The remaining notes are on the crystal's structure and ground state.", "r²SCAN puts the magnetic metals Cr, Fe and Co too low in energy beside many of their compounds, so one that has been made can seem unstable, most of all where that element is among its competing phases.", "r²SCAN can give a metal moments that are too large, or that the real one lacks, and can choose the wrong order."], "caution": "The crystal's structure or ground state is in some doubt; see the notes after the results.", "values": {"filled_shells": {"Hf 5d": {"electrons_per_atom": 2.9, "centre_eV": -3.95, "lower_mark_eV": -6.5, "upper_mark_eV": -1.1}, "Cr 3d": {"electrons_per_atom": 4.9, "centre_eV": -1.72, "lower_mark_eV": -4.9, "upper_mark_eV": -0.2}, "Pt 5d": {"electrons_per_atom": 8.9, "centre_eV": -3.63, "lower_mark_eV": -6.0, "upper_mark_eV": -1.2}}, "states_at_the_fermi_level_per_eV_per_atom": 0.67, "mean_states_per_eV_per_atom_in_ranges_from_the_fermi_level": {"−1.5 to 0 eV": 0.84, "−0.3 to 0 eV": 0.92, "0 to 0.3 eV": 0.45, "0 to 1.5 eV": 0.23}, "shares_at_the_fermi_level_percent": {"Pt 5d": 70, "Cr 3d": 19, "Hf 5d": 4, "the rest": 7}, "states_at_the_fermi_level_per_eV_per_atom_of_its_element": {"Hf 5d": 0.16, "Cr 3d": 1.53, "Pt 5d": 0.62}}, "structure": {"cell": {"a": 3.977, "c": 11.919}, "sites": [["Hf", "2g", 0, 0, 0.3281], ["Cr", "1a", 0, 0, 0], ["Pt", "1c", 0.5, 0.5, 0], ["Pt", "2e", 0, 0.5, 0.5], ["Pt", "2h", 0.5, 0.5, 0.3325], ["Pt", "4i", 0, 0.5, 0.1645]], "relaxed_in": "r²SCAN", "starting_structure": "a calculated one from the Alexandria database"}, "ground_state": {"method": "r²SCAN", "program": "our DFT code", "energy_above_hull_meV_per_atom": 4, "magnetic_order": "ferromagnetic", "kind_of_order_is_decided_in_this_method": false}, "notes_on_the_results": {"notes": ["Within 1.5 eV of the Fermi level the density of states, per eV and atom and averaged over about 0.1 eV, is highest (1.10) at the lower end of that range. Within 1.5 eV of the Fermi level it is lowest (0.094) at +1.10 eV.", "The remaining notes are on the crystal's structure and ground state.", "The magnetic order is undecided, since the lowest states are too close to rank with confidence."]}, "run_times": {"this_property": ["Our DFT code, r²SCAN single point with density of states, 2 runs (12 atoms, 1,734-point k-mesh for the density of states, spin-polarised): 58 s (243 k-points) and 1.9 min (980 k-points) on 16 vCPUs."]}}